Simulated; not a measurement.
{"material": "SrTi₀.₂₅Ge₀.₇₅O₃/AgNbO₃ on SrTi₀.₂₅Ge₀.₇₅O₃(001)", "family": "junctions of perovskite oxides", "design": {"substrate": "SrTi0.25Ge0.75O3", "face": "001", "first": "SrTi0.25Ge0.75O3", "second": "AgNbO3"}, "junction": "SrTi₀.₂₅Ge₀.₇₅O₃/AgNbO₃ on SrTi₀.₂₅Ge₀.₇₅O₃(001)", "structure": "perovskite", "substrate": "SrTi₀.₂₅Ge₀.₇₅O₃", "face": "(001)", "method": {"program": "dft", "version": "0.2.0 for most permittivities and relaxations of superlattices", "settings": "PAW at 520 eV. Each layer is relaxed in r²SCAN as a strained bulk crystal. Its band edges are those of a dielectric-dependent hybrid, which is PBE0 with its share of exact exchange set once to the inverse of the layer's electronic permittivity in r²SCAN. r²SCAN adds the shifts from a finer k-mesh and from spin–orbit coupling. The potentials at the atoms of an r²SCAN superlattice line up the two layers, whose middles are held while the interfaces relax, and the barriers are the mean of its two interfaces'."}, "check_against_measurements": {"summary": "The barrier for holes was compared with five measured junctions (Schafranek et al., 2011; Treske et al., 2015; Baniecki et al., 2017; Kim et al., 2019; Hoffmann et al., 2026), which are too few for a verdict. Two of the five are photoemission values that their authors think 0.3 and 0.4 eV too small, and two more junctions were left out since laboratories disagree. Its mean error was 0.58 eV in a value, more than the measured values' mean size of 0.34 eV, and 0.43 eV in a change between two junctions, which beats predicting no change (0.73 eV) only through one of the five. Two barriers calculated as 1.1 eV were measured as 0.16 and 0.30 eV, and one calculated as −0.54 eV as 0.15 eV. HSE06, which hadn't been chosen beforehand, did better on the same five, with 0.37 eV in a value and 0.16 eV in a change. The barrier for electrons did worse than predicting no change, with a mean error of 1.2 eV on six junctions, whose values were derived from valence offsets and gaps, or from tunnelling fits that their authors call underestimates (Kim et al., 2017 and 2019; Cho et al., 2021). Alloys and the gaps are unchecked.", "properties": {"barrier for holes": {"bar": "missed, with too few cases, an error in a change of 0.43 eV, against a bar of 0.35 and 0.73 for predicting no change, and an error in a value of 0.58 eV, against a bar of 0.17", "least_change_taken_as_resolved": "0.75 eV"}}, "failed": {"barrier for electrons": "an error in a change of 0.83 eV, against a bar of 0.13 and 0.27 for predicting no change"}}, "warnings": "An alloy is one small ordered cell, the interfaces are undoped, and the atoms don't vibrate. Whether a layer could be grown, or would relax its strain, separate or take another structure, is untested. Each bulk layer keeps a centre of inversion, so a ferroelectric is calculated unpolarised. The superlattice's free planes can polarise. In five junctions with a titanate, barring their moves in the plane changed the r²SCAN line-up by up to 0.05 eV. Relaxed in the DFT code's r²SCAN, eleven alloys' lattice constants lay from 0.1% below to 0.8% above the interpolated ones, so an alloy's strains can be out by that much. Two B cations in equal amounts are in rock-salt order, whose gap may be far from a random alloy's. The layers share an AO plane at one interface and a BO₂ plane at the other, and the barriers are the mean of the two. Those planes leave no charge even where the cations' valences differ, so any electron gas is left out.", "definitions": "The barrier for electrons is the second layer's conduction edge less the first's, and that for holes is the first's valence edge less the second's. Of the four methods, the last is the result, and the only one that the check against measurements speaks of. The substrate only sets the lattice in the plane. Strain is positive under tension, against a lattice that in an alloy is interpolated linearly between calculated ones.", "barriers_from_the_first_layer_into_the_second_eV": {"r²SCAN": {"electrons": -1.253, "holes": -0.366}, "HSE06": {"electrons": -1.324, "holes": -0.372}, "dielectric-dependent hybrid": {"electrons": -1.498, "holes": -0.92}, "that hybrid with spin–orbit coupling": {"electrons": -1.499, "holes": -0.98}}, "calculated_alignment": "straddling (type I)", "layers": [{"material": "SrTi₀.₂₅Ge₀.₇₅O₃", "is_an_ordered_model_of_an_alloy": true, "strains_along_the_cell_vectors_in_the_plane_percent": [0.0, 0.0], "principal_strains_in_the_plane_percent": [-0.0, -0.0], "strain_along_the_growth_percent": -0.0, "mean_bonds_A": {"Ti–O": 1.952, "Ge–O": 1.902}, "mean_B_O_B_angles_degrees": {"in the plane": 179.9, "across the plane": 179.9}, "electronic_permittivity_r2scan": 4.46, "share_of_exact_exchange": 0.224, "orbitals_of_the_edges_r2scan": {"valence": {"O 2p": 1.0}, "conduction": {"O 2s": 0.182, "O 2p": 0.197, "Ti 4s": 0.027, "Ti 3d": 0.031, "Ge 4s": 0.554}}, "gap_eV": {"r²SCAN": 2.893, "HSE06": 3.966, "dielectric-dependent hybrid": 4.439, "that hybrid with spin–orbit coupling": 4.438}, "structure_before_relaxing_A": {"symbols": ["O", "O", "O", "O", "O", "O", "O", "O", "O", "O", "O", "O", "Ti", "Ge", "Ge", "Ge", "Sr", "Sr", "Sr", "Sr"], "cell": [[5.414, 0.0, 0.0], [0.0, 5.414, 0.0], [0.0, 0.0, 7.657]], "positions": [[1.21815, 1.48885, -0.191414], [3.92515, 1.21815, 0.191414], [1.48885, 4.19585, -0.191414], [4.19585, 3.92515, 0.191414], [0.270716, 0.0, 1.91425], [2.436284, 2.707, 1.91425], [1.21815, 1.48885, 4.019914], [3.92515, 1.21815, 3.637086], [1.48885, 4.19585, 4.019914], [4.19585, 3.92515, 3.637086], [-0.270716, 0.0, 5.74275], [2.977716, 2.707, 5.74275], [0.0, 0.0, 0.0], [2.707, 2.707, 0.0], [0.0, 0.0, 3.8285], [2.707, 2.707, 3.8285], [2.707, 0.0, 1.91425], [0.0, 2.707, 1.91425], [2.707, 0.0, 5.74275], [0.0, 2.707, 5.74275]]}, "structure_after_relaxing_A": {"symbols": ["O", "O", "O", "O", "O", "O", "O", "O", "O", "O", "O", "O", "Ti", "Ge", "Ge", "Ge", "Sr", "Sr", "Sr", "Sr"], "cell": [[5.414, 0.0, 0.0], [0.0, 5.414, 0.0], [1.5e-05, 2.1e-05, 7.656948]], "positions": [[1.377697, 1.377241, 7.656093], [4.036789, 1.37769, 0.000836], [1.377226, 4.036331, 7.656112], [4.036318, 4.03678, 0.000855], [0.00114, 3e-05, 1.958508], [2.705649, 2.707009, 1.932273], [1.355297, 1.35548, 3.829459], [4.058533, 1.355296, 3.827517], [1.355482, 4.058726, 3.829431], [4.058719, 4.058541, 3.827489], [5.412875, -8e-06, 5.69844], [2.708367, 2.707012, 5.724675], [-0.0, 0.0, 0.0], [2.707, 2.707, 0.0], [8e-06, 1.1e-05, 3.828474], [2.707008, 2.707011, 3.828474], [2.706949, 1.8e-05, 1.940223], [8e-05, 2.707005, 1.940225], [2.707066, 4e-06, 5.716725], [-6.4e-05, 2.707016, 5.716723]]}}, {"material": "AgNbO₃", "is_an_ordered_model_of_an_alloy": false, "strains_along_the_cell_vectors_in_the_plane_percent": [-2.54, -2.54], "principal_strains_in_the_plane_percent": [-2.54, -2.54], "strain_along_the_growth_percent": 1.83, "mean_bonds_A": {"Nb–O": 1.981}, "mean_B_O_B_angles_degrees": {"in the plane": 153.5, "across the plane": 168.0}, "electronic_permittivity_r2scan": 7.41, "share_of_exact_exchange": 0.135, "orbitals_of_the_edges_r2scan": {"valence": {"O 2p": 0.411, "Ag 4d": 0.588}, "conduction": {"Nb 4d": 0.998}}, "gap_eV": {"r²SCAN": 1.274, "HSE06": 2.27, "dielectric-dependent hybrid": 2.022, "that hybrid with spin–orbit coupling": 1.959}, "structure_before_relaxing_A": {"symbols": ["O", "O", "O", "O", "O", "O", "O", "O", "O", "O", "O", "O", "Nb", "Nb", "Nb", "Nb", "Ag", "Ag", "Ag", "Ag"], "cell": [[5.414, 0.0, 0.0], [0.0, 5.414, 0.0], [0.0, 0.0, 7.978127]], "positions": [[1.21815, 1.48885, -0.199452], [3.92515, 1.21815, 0.199452], [1.48885, 4.19585, -0.199452], [4.19585, 3.92515, 0.199452], [0.270702, 0.0, 1.994532], [2.436298, 2.707, 1.994532], [1.21815, 1.48885, 4.188516], [3.92515, 1.21815, 3.789612], [1.48885, 4.19585, 4.188516], [4.19585, 3.92515, 3.789612], [-0.270702, 0.0, 5.983595], [2.977702, 2.707, 5.983595], [0.0, 0.0, 0.0], [2.707, 2.707, 0.0], [0.0, 0.0, 3.989064], [2.707, 2.707, 3.989064], [2.707, 0.0, 1.994532], [0.0, 2.707, 1.994532], [2.707, 0.0, 5.983595], [0.0, 2.707, 5.983595]]}, "structure_after_relaxing_A": {"symbols": ["O", "O", "O", "O", "O", "O", "O", "O", "O", "O", "O", "O", "Nb", "Nb", "Nb", "Nb", "Ag", "Ag", "Ag", "Ag"], "cell": [[5.414, 0.0, 0.0], [0.0, 5.414, 0.0], [0.0, 0.0, 8.000061]], "positions": [[1.052744, 1.652561, 7.846167], [3.759744, 1.054439, 0.153894], [1.654256, 4.359561, 7.846167], [4.361256, 3.761439, 0.153894], [0.202366, 0.055215, 2.000015], [2.504634, 2.762215, 2.000015], [1.052744, 1.652561, 4.153924], [3.759744, 1.054439, 3.846136], [1.654256, 4.359561, 4.153924], [4.361256, 3.761439, 3.846136], [5.211634, -0.055215, 6.000046], [2.909366, 2.651785, 6.000046], [0.0, 0.0, -0.0], [2.707, 2.707, -0.0], [0.0, -0.0, 4.00003], [2.707, 2.707, 4.00003], [2.703278, -0.051752, 2.000015], [0.003722, 2.655248, 2.000015], [2.710722, 0.051752, 6.000046], [-0.003722, 2.758752, 6.000046]]}}], "superlattice": {"thicknesses_A": {"AgNbO₃": 22.0, "SrTi₀.₂₅Ge₀.₇₅O₃": 24.9}, "atoms_held": [1, 3, 6, 8, 11, 14, 17, 20, 23, 26, 29, 31, 34, 36, 39, 42, 45, 48, 51, 53, 56, 59, 63, 66, 70, 73, 76, 79, 82, 85, 89, 92, 95, 98, 102, 105, 108, 111, 115, 118], "structure_before_relaxing_A": {"symbols": ["O", "O", "O", "O", "O", "O", "O", "O", "O", "O", "O", "O", "O", "O", "O", "O", "O", "O", "O", "O", "O", "O", "O", "O", "O", "O", "O", "O", "O", "O", "O", "O", "O", "Nb", "Nb", "Nb", "Nb", "Nb", "Nb", "Nb", "Nb", "Nb", "Nb", "Nb", "Ag", "Ag", "Ag", "Ag", "Ag", "Ag", "Ag", "Ag", "Ag", "Ag", "Ag", "O", "O", "O", "O", "O", "O", "O", "O", "O", "O", "O", "O", "O", "O", "O", "O", "O", "O", "O", "O", "O", "O", "O", "O", "O", "O", "O", "O", "O", "O", "O", "O", "O", "O", "O", "O", "O", "O", "O", "Ti", "Ti", "Ti", "Ge", "Ge", "Ge", "Ge", "Ge", "Ge", "Ge", "Ge", "Ge", "Ge", "Sr", "Sr", "Sr", "Sr", "Sr", "Sr", "Sr", "Sr", "Sr", "Sr", "Sr", "Sr", "Sr"], "cell": [[5.414, 0.0, 0.0], [0.0, 5.414, 0.0], [4.9e-05, 6.8e-05, 46.885249]], "positions": [[1.052793, 1.652629, 46.731355], [1.052744, 1.652561, 7.846167], [1.052744, 1.652561, 15.846228], [3.759744, 1.054439, 8.153955], [3.759744, 1.054439, 16.154016], [1.654305, 4.359629, 46.731355], [1.654256, 4.359561, 7.846167], [1.654256, 4.359561, 15.846228], [4.361256, 3.761439, 8.153955], [4.361256, 3.761439, 16.154016], [0.202366, 0.055215, 2.000015], [0.202366, 0.055215, 10.000076], [0.202366, 0.055215, 18.000137], [2.504634, 2.762215, 2.000015], [2.504634, 2.762215, 10.000076], [2.504634, 2.762215, 18.000137], [1.052744, 1.652561, 4.153924], [1.052744, 1.652561, 12.153985], [1.052744, 1.652561, 20.154046], [3.759744, 1.054439, 3.846136], [3.759744, 1.054439, 11.846197], [3.759744, 1.054439, 19.846258], [1.654256, 4.359561, 4.153924], [1.654256, 4.359561, 12.153985], [1.654256, 4.359561, 20.154046], [4.361256, 3.761439, 3.846136], [4.361256, 3.761439, 11.846197], [4.361256, 3.761439, 19.846258], [5.211634, 5.358785, 6.000046], [5.211634, 5.358785, 14.000107], [2.909366, 2.651785, 6.000046], [2.909366, 2.651785, 14.000107], [2.909366, 2.651785, 22.000168], [0.0, 0.0, 0.0], [5.414, 5.414, 8.000061], [5.414, 5.414, 16.000122], [2.707, 2.707, 8.000061], [2.707, 2.707, 16.000122], [5.414, 5.414, 4.00003], [5.414, 5.414, 12.000091], [5.414, 5.414, 20.000152], [2.707, 2.707, 4.00003], [2.707, 2.707, 12.000091], [2.707, 2.707, 20.000152], [2.703278, 5.362248, 2.000015], [2.703278, 5.362248, 10.000076], [2.703278, 5.362248, 18.000137], [0.003722, 2.655248, 2.000015], [0.003722, 2.655248, 10.000076], [0.003722, 2.655248, 18.000137], [2.710722, 0.051752, 6.000046], [2.710722, 0.051752, 14.000107], [5.410278, 2.758752, 6.000046], [5.410278, 2.758752, 14.000107], [5.410278, 2.758752, 22.000168], [1.377686, 1.377225, 23.91355], [1.377701, 1.377246, 31.570498], [1.377716, 1.377267, 39.227446], [4.036793, 1.377695, 23.915241], [4.036808, 1.377716, 31.572189], [4.036823, 1.377737, 39.229137], [4.036789, 1.37769, 0.000836], [1.377215, 4.036315, 23.913569], [1.37723, 4.036336, 31.570517], [1.377245, 4.036357, 39.227465], [4.036322, 4.036785, 23.91526], [4.036337, 4.036806, 31.572208], [4.036352, 4.036827, 39.229156], [4.036318, 4.03678, 0.000855], [0.001144, 5.414035, 25.872913], [0.001159, 5.6e-05, 33.529861], [0.001174, 7.7e-05, 41.186809], [2.705653, 2.707014, 25.846678], [2.705668, 2.707035, 33.503626], [2.705683, 2.707056, 41.160574], [1.355301, 1.355485, 27.743864], [1.355316, 1.355506, 35.400812], [1.355331, 1.355527, 43.05776], [4.058537, 1.355301, 27.741922], [4.058552, 1.355322, 35.39887], [4.058567, 1.355343, 43.055818], [1.355486, 4.058731, 27.743836], [1.355501, 4.058752, 35.400784], [1.355516, 4.058773, 43.057732], [4.058723, 4.058546, 27.741894], [4.058738, 4.058567, 35.398842], [4.058753, 4.058588, 43.05579], [5.412864, 5.413976, 21.955897], [5.412879, 5.413997, 29.612845], [5.412894, 5.414018, 37.269793], [5.412909, 5.414039, 44.926741], [2.708371, 2.707017, 29.63908], [2.708386, 2.707038, 37.296028], [2.708401, 2.707059, 44.952976], [5.414004, 5.414005, 23.914405], [5.414019, 5.414026, 31.571353], [5.414034, 5.414047, 39.228301], [2.707004, 2.707005, 23.914405], [2.707019, 2.707026, 31.571353], [2.707034, 2.707047, 39.228301], [2.707, 2.707, 0.0], [5.414012, 5.414016, 27.742879], [5.414027, 5.414037, 35.399827], [5.414042, 5.414058, 43.056775], [2.707012, 2.707016, 27.742879], [2.707027, 2.707037, 35.399827], [2.707042, 2.707058, 43.056775], [2.706953, 5.414023, 25.854628], [2.706968, 5.414044, 33.511576], [2.706983, 6.5e-05, 41.168524], [8.4e-05, 2.70701, 25.85463], [9.9e-05, 2.707031, 33.511578], [0.000114, 2.707052, 41.168526], [2.707055, 5.413988, 21.974182], [2.70707, 5.414009, 29.63113], [2.707085, 5.41403, 37.288078], [2.7071, 5.414051, 44.945026], [5.41394, 2.707021, 29.631128], [5.413955, 2.707042, 37.288076], [5.41397, 2.707063, 44.945024]]}, "structure_after_relaxing_A": {"symbols": ["O", "O", "O", "O", "O", "O", "O", "O", "O", "O", "O", "O", "O", "O", "O", "O", "O", "O", "O", "O", "O", "O", "O", "O", "O", "O", "O", "O", "O", "O", "O", "O", "O", "Nb", "Nb", "Nb", "Nb", "Nb", "Nb", "Nb", "Nb", "Nb", "Nb", "Nb", "Ag", "Ag", "Ag", "Ag", "Ag", "Ag", "Ag", "Ag", "Ag", "Ag", "Ag", "O", "O", "O", "O", "O", "O", "O", "O", "O", "O", "O", "O", "O", "O", "O", "O", "O", "O", "O", "O", "O", "O", "O", "O", "O", "O", "O", "O", "O", "O", "O", "O", "O", "O", "O", "O", "O", "O", "O", "Ti", "Ti", "Ti", "Ge", "Ge", "Ge", "Ge", "Ge", "Ge", "Ge", "Ge", "Ge", "Ge", "Sr", "Sr", "Sr", "Sr", "Sr", "Sr", "Sr", "Sr", "Sr", "Sr", "Sr", "Sr", "Sr"], "cell": [[5.414, 0.0, 0.0], [0.0, 5.414, 0.0], [4.9e-05, 6.8e-05, 46.885249]], "positions": [[1.434517, 1.35253, 46.777977], [1.052744, 1.652561, 7.846167], [1.03746, 1.6687, 15.838585], [3.759744, 1.054439, 8.153955], [3.735562, 1.022258, 16.11287], [1.326089, 3.990032, 46.779692], [1.654256, 4.359561, 7.846167], [1.637251, 4.339749, 15.868102], [4.361256, 3.761439, 8.153955], [4.349785, 3.766391, 16.170144], [0.166038, 0.024651, 2.029328], [0.202366, 0.055215, 10.000076], [0.159495, 0.102694, 17.983713], [2.545068, 2.734952, 1.960379], [2.504634, 2.762215, 10.000076], [2.524697, 2.695413, 18.000266], [1.032946, 1.658729, 4.121911], [1.052744, 1.652561, 12.153985], [1.091436, 1.618349, 20.18898], [3.743828, 1.015844, 3.849053], [3.759744, 1.054439, 11.846197], [3.749123, 1.0268, 19.955321], [1.635341, 4.33668, 4.134338], [1.654256, 4.359561, 12.153985], [1.70327, 4.391733, 20.045312], [4.355561, 3.75969, 3.840176], [4.361256, 3.761439, 11.846197], [4.384105, 3.733002, 19.861655], [5.197764, 5.351457, 6.010725], [5.211634, 5.358785, 14.000107], [2.896211, 2.646211, 5.993123], [2.909366, 2.651785, 14.000107], [2.826388, 2.754413, 21.987443], [0.010536, 0.017112, 0.130379], [5.414, 5.414, 8.000061], [5.485434, 5.440592, 15.977985], [2.707, 2.707, 8.000061], [2.786801, 2.685962, 16.010844], [5.494566, 5.433783, 4.08334], [5.414, 5.414, 12.000091], [5.368413, 5.391639, 19.973193], [2.797036, 2.679105, 3.907544], [2.707, 2.707, 12.000091], [2.655056, 2.721892, 20.009656], [2.728389, 5.375115, 1.921954], [2.703278, 5.362248, 10.000076], [2.719734, 5.365309, 17.984995], [0.021946, 2.715722, 1.91567], [0.003722, 2.655248, 10.000076], [0.028617, 2.665744, 18.012325], [2.707503, 0.037307, 5.989877], [2.710722, 0.051752, 14.000107], [5.416113, 2.761602, 5.992156], [5.410278, 2.758752, 14.000107], [5.403137, 2.704455, 22.154559], [1.390808, 1.369768, 23.886665], [1.377701, 1.377246, 31.570498], [1.377569, 1.378576, 39.217119], [4.025169, 1.37229, 23.971668], [4.036808, 1.377716, 31.572189], [4.036529, 1.382128, 39.240991], [4.079067, 1.465109, 0.056101], [1.385469, 4.053076, 23.935109], [1.37723, 4.036336, 31.570517], [1.373625, 4.037468, 39.217188], [4.004753, 4.073999, 24.017987], [4.036337, 4.036806, 31.572208], [4.032828, 4.041417, 39.241028], [3.959047, 4.10614, 0.055204], [0.033294, 5.434077, 25.890349], [0.001159, 5.6e-05, 33.529861], [0.032591, 0.006418, 41.187631], [2.662788, 2.686635, 25.866599], [2.705668, 2.707035, 33.503626], [2.668043, 2.712738, 41.163641], [1.35111, 1.35801, 27.785161], [1.355316, 1.355506, 35.400812], [1.345629, 1.372755, 43.096592], [4.056679, 1.356276, 27.747688], [4.058552, 1.355322, 35.39887], [4.048922, 1.353244, 43.016985], [1.353464, 4.061434, 27.765996], [1.355501, 4.058752, 35.400784], [1.363613, 4.07657, 43.09566], [4.058255, 4.059259, 27.728917], [4.058738, 4.058567, 35.398842], [4.068509, 4.058117, 43.015936], [5.331833, 5.329095, 21.939714], [5.400234, 5.408769, 29.621395], [5.412894, 5.414018, 37.269793], [5.344821, 5.426668, 44.929606], [2.720152, 2.714845, 29.645898], [2.708386, 2.707038, 37.296028], [2.790443, 2.721241, 44.959251], [5.396971, 5.408131, 23.943001], [5.414019, 5.414026, 31.571353], [5.418992, 5.416876, 39.227564], [2.708307, 2.717307, 23.938572], [2.707019, 2.707026, 31.571353], [2.705054, 2.709899, 39.229303], [2.692576, 2.720487, 0.04901], [5.414479, 5.417049, 27.756058], [5.414027, 5.414037, 35.399827], [5.408959, 5.421565, 43.05776], [2.701626, 2.707343, 27.754886], [2.707027, 2.707037, 35.399827], [2.711968, 2.714778, 43.063918], [2.699716, 5.419476, 25.889634], [2.706968, 5.414044, 33.511576], [2.706282, 0.005154, 41.165387], [-0.001989, 2.707508, 25.852416], [9.9e-05, 2.707031, 33.511578], [-0.000217, 2.711923, 41.165195], [2.684704, 5.444855, 22.136531], [2.707374, 5.414468, 29.640284], [2.707085, 5.41403, 37.288078], [2.707996, 5.420083, 44.926219], [5.411591, 2.708739, 29.636031], [5.413955, 2.707042, 37.288076], [5.410546, 2.713487, 44.925111]]}}, "run_times": ["r²SCAN relaxation of a strained layer in the DFT code, 4 runs (20 atoms): 37 to 84 s each on 16 vCPUs (Intel Xeon).", "r²SCAN bands and permittivity of a strained layer in the DFT code, 2 runs (20 atoms): 92 to 136 s each on 16 vCPUs (AMD EPYC, Intel Xeon).", "r²SCAN, HSE06, dielectric-dependent hybrid and spin–orbit levels of a strained layer in the DFT code, 2 runs (20 atoms): 131 to 154 s each on 16 vCPUs (AMD EPYC, Intel Xeon).", "r²SCAN relaxation of the superlattice (120 atoms): 341 s on 16 vCPUs (Intel Xeon)."]}